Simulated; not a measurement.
{"formula": "Mg2FeRuP2", "space_group": "Ibam", "property": "orbital make-up of the electronic states", "method": {"name": "r²SCAN, with Löwdin's projections of the states", "program": "our DFT code", "known_error": "In our tests on 61 crystals, our DFT code and VASP agreed within 0.05 eV on a centre and 1 point on a share nine times in ten, but another choice of orbitals often changes a share by 10 to 60% of itself, and typically moves a centre by 0.1 eV, or by 0.3 for an early metal's d and 0.7 for a metal's p."}, "notes": ["Our DFT code projects the states on free atoms' orbitals, made orthogonal by Löwdin's method, and our own script averages over energy, so counts and shares are approximate.", "A shell's centre is the mean energy of the middle 80% of its filled states, over all its element's atoms, and its marks are the means around their 10% and 90% points. Its count includes its share of the bonds, so a formally empty shell has one too.", "Energies are from the Fermi level, and states are counted down to −12 eV, or −17 for P 3p. A shell may have gaps between its marks, so its centre is a mean and needn't be a level. Weight in a distant band can pull a mark far out, and the centre too.", "Densities of states are of both spins, and are converged to about 5%, except beside narrow peaks and in dips. Those at the Fermi level are averaged over about 0.1 eV, so beside a steep edge they take in its tail.", "The rest of the states lies in shells that aren't named, such as most elements' outer s, or in no orbital, as between the atoms. Most metals' empty p shells aren't projected on, so their neighbours' counts and shares take in part of that weight.", "The remaining notes are on the crystal's structure and ground state.", "r²SCAN puts the magnetic metals Cr, Fe and Co too low in energy beside many of their compounds, so one that has been made can seem unstable, most of all where that element is among its competing phases.", "r²SCAN can give a metal moments that are too large, or that the real one lacks, and can choose the wrong order."], "caution": "The crystal's structure or ground state is in some doubt; see the notes after the results.", "structure": {"cell": {"a": 5.494, "b": 11.655, "c": 5.573}, "sites": [["Mg", "8j", 0.2462, 0.1671, 0], ["Fe", "4a", 0, 0, 0.25], ["Ru", "4b", 0.5, 0, 0.25], ["P", "8j", 0.237, 0.8912, 0]], "relaxed_in": "r²SCAN", "starting_structure": "a calculated one from the Alexandria database"}, "values": {"filled_shells": {"Fe 3d": {"electrons_per_atom": 7.1, "centre_eV": -2.39, "lower_mark_eV": -5.0, "upper_mark_eV": -0.8}, "Ru 4d": {"electrons_per_atom": 7.6, "centre_eV": -3.16, "lower_mark_eV": -6.1, "upper_mark_eV": -1.0}, "P 3p": {"electrons_per_atom": 4.1, "centre_eV": -5.01, "lower_mark_eV": -6.9, "upper_mark_eV": -2.0}}, "states_at_the_fermi_level_per_eV_per_atom": 0.5, "mean_states_per_eV_per_atom_in_ranges_from_the_fermi_level": {"−1.5 to 0 eV": 0.58, "−0.3 to 0 eV": 0.43, "0 to 0.3 eV": 0.51, "0 to 1.5 eV": 0.52}, "shares_at_the_fermi_level_percent": {"Fe 3d": 28, "Ru 4d": 25, "P 3p": 18, "the rest": 29}, "states_at_the_fermi_level_per_eV_per_atom_of_its_element": {"Fe 3d": 0.85, "Ru 4d": 0.74, "P 3p": 0.27}}, "ground_state": {"method": "r²SCAN", "program": "our DFT code", "energy_above_hull_meV_per_atom": 119, "magnetic_order": "antiferromagnetic"}, "notes_on_the_results": {"notes": ["Within 1.5 eV of the Fermi level the density of states, per eV and atom and averaged over about 0.1 eV, is highest (1.02) at −1.30 eV. It stays above half of that from −2.88 to −0.88 eV, which reaches beyond those 1.5 eV. Within 1.5 eV of the Fermi level it is lowest (0.27) at −0.60 eV.", "The remaining notes are on the crystal's structure and ground state.", "Against the structure on which the magnetic orders were first compared, the lowest one's relaxation strains the crystal by up to 1.1%."]}, "run_times": {"this_property": ["Our DFT code, r²SCAN single point with density of states (24 atoms, 7×7×7 k-mesh, 13×13×13 k-mesh for the density of states, spin-polarised): 5.7 min on 16 vCPUs (AMD EPYC)."]}}